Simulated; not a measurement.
{"formula": "La2Zn4SnGe3", "space_group": "P-4m2", "property": "plasma frequency and Fermi velocity", "method": {"name": "r²SCAN", "program": "The DFT code and BoltzTraP2 26.3.1", "known_error": "In our tests on 28 metals, its plasma frequencies missed the measured ones by 13% in the median and were mostly too high, most of all in the magnets Fe and FeSn, at 1.7 and 2.6 times the measured."}, "notes": ["BoltzTraP2 interpolated the bands from 4389 irreducible k-points. The sums over the Fermi surface are at 300 K, without spin–orbit coupling. The plasma frequency is Drude's, unscreened. All electrons are taken to have one mean free path λ, which isn't calculated. Correlations that make electrons heavier are left out.", "The remaining notes are on the crystal's structure and ground state.", "r²SCAN puts grey tin, the reference for Sn, about 0.1 eV per atom too far below white tin, the metal (against the real difference in Mehl et al., arXiv:2010.07168). So a metal's formation energy can be about 0.1 eV too high for each Sn atom, as our fit to measured intermetallics also finds, with a wide scatter. That changes its energy above the hull only where elemental Sn is a competing phase."], "structure": {"cell": {"a": 4.536, "c": 10.103}, "sites": [["La", "2g", 0, 0.5, 0.2449], ["Zn", "1a", 0, 0, 0], ["Zn", "1b", 0.5, 0.5, 0], ["Zn", "2g", 0, 0.5, 0.6352], ["Sn", "1c", 0.5, 0.5, 0.5], ["Ge", "1d", 0, 0, 0.5], ["Ge", "2g", 0, 0.5, 0.875]], "relaxed_in": "r²SCAN", "starting_structure": "a calculated one from the Alexandria database"}, "values": {"plasma_frequency_eV": 4.61, "rms_fermi_velocity_1e5_m_per_s": 7.61, "resistivity_times_mean_free_path_1e-16_ohm_m2": 19.5, "lowest_plasma_frequency_eV": 1.77, "highest_plasma_frequency_eV": 5.51, "resistivity_times_mean_free_path_along_best_axis_1e-16_ohm_m2": 14.0, "resistivity_times_mean_free_path_along_worst_axis_1e-16_ohm_m2": 93.1}, "ground_state": {"method": "r²SCAN", "program": "dft", "energy_above_hull_meV_per_atom": 65, "magnetic_order": "none"}, "notes_on_the_results": {"notes": ["The plasma frequency is 5.51 eV in the ab plane and 1.77 along c, with a root mean square of 4.61. On their own k-mesh, these sums have 0.29 states per eV and atom at the Fermi level.", "The resistivity times λ is 14.0 × 10⁻¹⁶ Ω m² in the ab plane and 93.1 along c, with a harmonic mean of 19.5."]}, "run_times": {"this_property": ["r²SCAN single point with band energies (10 atoms, 216 k-points, bands at 50 k-points): 40 s on 4 vCPUs (Intel Xeon).", "r²SCAN single point with band energies, 11 runs (10 atoms, 216 k-points): from 8 s (bands at 105 k-points) to 83 s (bands at 2,194 k-points) on 16 vCPUs, summing to 6.8 min.", "BoltzTraP2, band interpolation and Boltzmann transport, 5 runs (10 atoms, 6 bands): from 8 s (50 irreducible k-points) to 34 s (1,617 irreducible k-points) on 4 vCPUs (AMD EPYC), summing to 72 s.", "BoltzTraP2, band interpolation and Boltzmann transport (10 atoms, 6 bands, 4,389 irreducible k-points): 1.9 min on 32 vCPUs (AMD EPYC).", "Together these used 2.9 vCPU-hours."]}}